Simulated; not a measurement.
{"formula": "Ag3PO4", "space_group": "I-42m", "property": "dielectric response", "method": {"name": "r²SCAN perturbation theory, at 0 K", "program": "dft"}, "notes": ["In our tests on crystals that have gaps under 1.5 eV and no Pb or Bi, the electronic permittivity was up to 40% off.", "The indices and the reflectance, at normal incidence, hold well below the gap and above the vibrations, and the polarisability is by Clausius and Mossotti's relation. A single permittivity is a mean over directions, and the single index and the reflectance follow from the mean electronic permittivity. The principal indices are listed lowest first, and the birefringence is their spread.", "Tensors have x along a and y in the plane of a and b, and a Born tensor is that of the atom at its site's listed position, with a row for each direction of the field. An element's sites are numbered in the structure's order.", "The listed frequencies are harmonic, at Γ and transverse, with each degenerate set given once, and a negative one is imaginary. Stability away from Γ wasn't calculated.", "The remaining notes are on the crystal's structure and ground state.", "r²SCAN puts Cu's and Ag's filled d levels too high, so such a compound's gap is typically 0.8 to 1.5 eV too narrow, and can close."], "caution": "Some of these results are doubtful; see the notes after them.", "structure": {"cell": {"a": 4.874, "c": 9.634}, "sites": [["Ag", "2a", 0, 0, 0], ["Ag", "4d", 0, 0.5, 0.25], ["P", "2b", 0, 0, 0.5], ["O", "8i", 0.1831, 0.1831, 0.4074]], "relaxed_in": "r²SCAN", "starting_structure": "a calculated one from the Open Quantum Materials Database"}, "values": {"static_permittivity": null, "electronic_permittivity": 3.99, "ionic_permittivity": null, "refractive_index": 2.0, "principal_refractive_indices": [1.993, 1.998, 1.998], "birefringence": 0.006, "reflectance_below_the_gap": 0.111, "electronic_polarisability_Å3_per_formula_unit": 13.6, "static_permittivity_tensor": null, "electronic_permittivity_tensor": [[3.99, 0, 0], [0, 3.99, 0], [0, 0, 3.97]], "born_charges_e": [{"site": "Ag1", "mean": 1.32, "tensor": [[1.58, 0, 0], [0, 1.58, 0], [0, 0, 0.79]]}, {"site": "Ag2", "mean": 1.32, "tensor": [[1.21, 0.04, 0], [-0.04, 1.21, 0], [0, 0, 1.54]]}, {"site": "P", "mean": 3.52, "tensor": [[3.54, 0, 0], [0, 3.54, 0], [0, 0, 3.48]]}, {"site": "O", "mean": -1.87, "tensor": [[-1.89, -0.42, 0.49], [-0.42, -1.89, 0.49], [0.45, 0.45, -1.84]]}], "infrared_active_frequencies_cm-1": [-34, -31, 60, 161, 186, 236, 532, 537, 970, 973], "permittivity_that_each_adds": null, "other_optical_frequencies_cm-1": [83, 275, 444, 444, 930], "highest_polar_longitudinal_frequency_cm-1": 1031}, "measured": ["Measured on Ag3PO4 (cubic, H2_1 type): refractive index 1.975 (at 589 nm).", "Measured on Ag3PO4 (cubic H2_1, P-43n): refractive index 1.975 (at 589 nm)."], "ground_state": {"method": "r²SCAN", "program": "dft", "energy_above_hull_meV_per_atom": 35, "magnetic_order": "none"}, "notes_on_the_results": {"notes": ["The least direct gap is only 1.09 eV in r²SCAN, whose gaps are usually too narrow, so the electronic permittivity and the figures that grow with it may be too large. In our tests r²SCAN's ε∞ was 7% above measurement in GaAs, but 29% in Cu₂O, whose band edge has d states.", "The static permittivity is too unsure to count as a result. A vibration at Γ is imaginary, at 34i cm⁻¹, so in r²SCAN the crystal would distort, unless zero-point motion or heat holds it. The ions' response holds only at a minimum. Moving the atoms along the vibration at 34i cm⁻¹ would lower the space group to Fmm2. From the electrons and the real vibrations alone, the static permittivity would be 9.41 in the plane of a and b and 7.26 along c, with a mean of 8.70. That leaves out a polar vibration that came out imaginary or at zero, so a real crystal's value may be far higher for a field along that vibration's dipole.", "The lowest optical vibration's kinetic energy is 87% Ag, and the highest one's 58% O and 42% P.", "By site, the lowest vibration's kinetic energy is 74% Ag1 and 14% Ag2.", "The remaining notes are on the crystal's structure and ground state.", "The crystal lies 35 meV per atom above another structure of this formula, one built by analogy with a form of Ag₃VO₄, in space group C2/c.", "Another structure of this formula, a measured one (COD 1007043) in space group P-43n, lies 23 meV per atom below the crystal."], "on_the_method": {"known_error": "In our tests against measurements, in r²SCAN, electronic permittivities under 5, in transition metals' compounds, were typically 10% off (4 crystals)."}}, "run_times": {"this_property": ["r²SCAN DFPT Γ-point phonons, permittivity and Born charges with their ground state (8 atoms, 200 k-points, further k-points of its own for the field's response): 42 s on 16 vCPUs (Intel Xeon)."]}}